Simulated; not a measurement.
{"formula": "Sm4MgRh", "space_group": "F-43m", "property": "plasma frequency and Fermi velocity", "method": {"name": "r²SCAN", "program": "Our DFT code and BoltzTraP2 26.3.1", "known_error": "In our tests on 28 metals, its plasma frequencies missed the measured ones by 13% in the median and were mostly too high, most of all in the magnets Fe and FeSn, at 1.7 and 2.6 times the measured."}, "notes": ["BoltzTraP2 interpolated the bands from 84 irreducible k-points. The sums over the Fermi surface are at 300 K, without spin–orbit coupling. The plasma frequency is Drude's, unscreened. All electrons are taken to have one mean free path λ, which isn't calculated. Correlations that make electrons heavier are left out.", "The remaining notes are on the crystal's structure and ground state.", "Sm is calculated as trivalent, with its 4f electrons held in the core, so their moment and levels are left out. Its PAW file is pslibrary's, regenerated with an added f projector that was set by agreement with VASP."], "values": {"plasma_frequency_eV": 1.6, "rms_fermi_velocity_1e5_m_per_s": 1.96, "resistivity_times_mean_free_path_1e-16_ohm_m2": 41.2}, "structure": {"cell": {"a": 13.947}, "sites": [["Sm", "16e", 0.0964, 0.0964, 0.0964], ["Sm", "24f", 0.3135, 0, 0], ["Sm", "24g", 0.5622, 0.25, 0.25], ["Mg", "16e", 0.3289, 0.3289, 0.3289], ["Rh", "16e", 0.8918, 0.8918, 0.8918]], "relaxed_in": "r²SCAN", "starting_structure": "a calculated one from the Materials Project"}, "ground_state": {"method": "r²SCAN", "program": "our DFT code", "energy_above_hull_meV_per_atom": 0, "magnetic_order_without_4f_moments": "none"}, "notes_on_the_results": {"notes": ["On their own k-mesh, these sums have 0.72 states per eV and atom at the Fermi level."]}, "run_times": {"this_property": ["Our DFT code, r²SCAN single point with band energies, 7 runs (24 atoms, 4×4×4 k-mesh): from 24 s (bands at 20 k-points) to 5.8 min (bands at 320 k-points) on 16 vCPUs, summing to 15 min.", "BoltzTraP2, band interpolation and Boltzmann transport, 4 runs (24 atoms, 15 bands): from 3 s (10 irreducible k-points) to 4 s (84 irreducible k-points) on 4 vCPUs (Intel Xeon), summing to 13 s.", "Together these used 4.0 vCPU-hours."]}}